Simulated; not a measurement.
{"formula": "KMnTc2O8", "space_group": "P-3m1", "property": "relaxed structure and formation energy", "method": {"name": "r²SCAN", "program": "dft", "known_error": "On oxides and halides in our tests, it missed measured formation enthalpies by 0.07 eV per atom and volumes by 1% on average. Its competing phases and elements may have used any of our builds. Put on one zero, their energies agreed within 0.13 meV per atom in nine of ten, but about one magnetic run in fifty ended in another state."}, "notes": ["A learned potential took the relaxation's first steps, and DFT finished it. No distortion of lower symmetry was looked for, except any that an order of spins or orbitals brings, so the crystal may be unstable against one.", "The hull is built from a list of measured and predicted phases of these elements, in the same method. Most of those were relaxed by a learned potential and then loosely by DFT, which in a few left the potential's cell as it was.", "In our tests the cohesive energies of 22 transition metals missed by 0.4 eV per atom on average, and a compound carries its elements' errors in proportion.", "The density takes Tc's mass number as 98.", "The states at the Fermi level are averaged over about 0.1 eV.", "A label such as O1 counts that element's sites, in the structure's order.", "Our list of phases has no other structure of this formula, so none was compared.", "Technetium has no stable isotope, so this crystal is radioactive.", "Without a U, r²SCAN can turn an insulating oxide or halide with moments into a metal.", "r²SCAN can give a metal moments that are too large, or that the real one lacks, and can choose the wrong order."], "caution": "Some of these results are doubtful; see the notes after them.", "values": {"formation_energy_eV_per_atom": -1.729, "energy_above_hull_meV_per_atom": 115, "cohesive_energy_eV_per_atom": 5.01, "band_gap_eV": 0.0, "states_at_fermi_level_per_eV_per_atom": 0.42, "unenhanced_sommerfeld_coefficient_mJ_per_K2_per_mol_of_atoms": 0.98, "density_g_per_cm3": 3.44, "volume_Å3_per_atom": 16.79, "magnetic_order": "ferromagnetic", "kind_of_order_is_decided_in_this_method": false, "net_moment_μB_per_formula_unit": 4.0, "dimensions_of_bonding": 3, "is_polar": false, "nearest_neighbours_Å": {"Tc–O": 1.72, "Mn–O": 2.07, "K–O": 2.83}, "neighbours": {"K": "12 O (6 at 2.83 and 6 at 3.30 Å)", "Mn": "6 O at 2.07 Å [MnO₆ octahedron, angles 87 to 93°]", "Tc": "4 O (1 at 1.72 and 3 at 1.75 Å) [TcO₄ tetrahedron]", "O1": "1 Tc at 1.72 Å and 3 K at 3.30 Å", "O2": "1 Tc at 1.75 Å, 1 Mn at 2.07 Å (Tc–O–Mn 162°) and 1 K at 2.83 Å"}, "shortest_distances_of_other_pairs_Å": {"K–Mn": 3.57, "K–Tc": 3.72, "Mn–Tc": 3.77}, "lowest_mixture_of_other_formulas": [{"formula": "KTcO4", "space_group": "I4_1/a", "share_of_atoms": 0.5, "formation_energy_eV_per_atom": -1.85, "structure_is_from": "the Materials Project"}, {"formula": "MnO2", "space_group": "P4_2/mnm", "share_of_atoms": 0.25, "formation_energy_eV_per_atom": -2.008, "structure_is_from": "the Materials Project"}, {"formula": "TcO2", "space_group": "P2_1/c", "share_of_atoms": 0.25, "formation_energy_eV_per_atom": -1.667, "structure_is_from": "the Materials Project"}], "energy_above_that_mixture_meV_per_atom": 115}, "structure": {"cell": {"a": 5.711, "c": 7.131}, "sites": [["K", "1a", 0, 0, 0], ["Mn", "1b", 0, 0, 0.5], ["Tc", "2d", "1/3", "2/3", 0.2426], ["O", "2d", "1/3", "2/3", 0.0019], ["O", "6i", 0.1664, 0.8336, 0.323]], "relaxed_in": "r²SCAN", "before_relaxation": {"source": "a calculated one from the Alexandria database", "space_group": "P-3m1", "cell": {"a": 5.838, "c": 7.42}, "sites": [["K", "1a", 0, 0, 0], ["Mn", "1b", 0, 0, 0.5], ["Tc", "2d", "1/3", "2/3", 0.2463], ["O", "2d", "1/3", "2/3", 0.0113], ["O", "6i", 0.1675, 0.8325, 0.3229]]}}, "notes_on_the_results": {"notes": ["Through its 6 O, Mn shares corners with 6 Tc. Through its 4 O, Tc shares corners with 3 Mn. That count leaves out K.", "The formation energy is relative to bcc K, antiferromagnetic δ-Mn (lower in r²SCAN than its usual form), hcp Tc and O₂ molecules.", "The magnetic order is undecided, since the lowest states are too close to rank with confidence.", "The Mn ions lie on a symmetry axis and, by a rough count from the net moment, may have their d level partly filled. Uniform strains that split it led to no clearly lower state, but no run started from a Jahn–Teller distortion that alternates from ion to ion. So r²SCAN could have missed a gap that needs such a distortion, or an order of the orbitals or charges.", "Its Fermi level lies about 0.3 eV above a gap of about 0.9 eV, with 1 electron between them for every 12 atoms."]}, "run_times": {"relaxation_and_ground_state": ["The learned potential PET-OMat, first guess at the structure, which DFT may not use (12 atoms): 12 s on 4 vCPUs (Intel Xeon).", "r²SCAN single point, 9 runs (12 atoms, spin-polarised): from 10 s (100 k-points, light settings) to 21 s (144 k-points, light settings) on 4 vCPUs (Intel Xeon), summing to 2.2 min.", "r²SCAN single point, 10 runs (spin-polarised): from 7 s (24 atoms, 72 k-points, light settings) to 43 s (48 atoms, 96 k-points, light settings) on 16 vCPUs (Intel Xeon), summing to 2.6 min.", "r²SCAN relaxation, 3 runs (12 atoms, spin-polarised): from 18 s (240 k-points, 7 steps) to 34 s (480 k-points, 2 steps) on 16 vCPUs, summing to 74 s.", "r²SCAN single point with band energies, 2 runs (12 atoms, 525 k-points, spin-polarised): 10 s (bands at 5 k-points) and 29 s (bands at 131 k-points) on 16 vCPUs (Intel Xeon).", "Together these used 81 vCPU-minutes."]}}